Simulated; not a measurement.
{"material": "amorphous Zr₈₁Sr₁₉ oxide", "nominal_atomic_percent": {"O": 64.41, "Sr": 6.76, "Zr": 28.83}, "how_its_cells_were_made": "The learned potential PET-MAD-S 1.6 cooled 6 melts of about 101 atoms (starting temperature 3700 to 4300 K) at 81 to 260 K/ps, with its pressure corrected to DFT's, to 45% of their starting temperature, and then to 300 K in a few ps. VASP, in r²SCAN+rVV10 without spin, then relaxed each glass's atoms and volume at 0 K. Springs kept the hot anions from pairing. So fast a quench leaves more disorder than a real glass has, and the composition may really crystallise or unmix.", "cells": 6, "density": {"method": "The volume that VASP's r²SCAN+rVV10 gave after the learned potential's quench.", "known_error": "It was 4% from the measured density (root mean square) in 45 oxide glasses and dense films.", "g_per_cm3": 5.19}, "thermal_conductivity": {"method": "Calculated by the harmonic theory of Allen and Feldman, in r²SCAN+rVV10 without spin, by our plane-wave PAW DFT code. That relaxed each cell's atoms again at its volume, to 0.003 eV/Å, and found its force constants by perturbation theory, at 500 eV and Γ. They were interpolated to 4×4×4 wavevectors, with the long-ranged forces of the Born charges. A mode's diffusivity sums its couplings to the others by the heat flux, and we gave that sum's delta function a Gaussian's standard deviation of 1 to 1.1 meV, which is four spacings of the lower half of the modes. The modes have Bose–Einstein statistics, and the structure is frozen at every temperature. Anharmonicity, the long free paths of sound waves, any electrons' heat and a film's interfaces are left out.", "known_error": "It usually reads low, and it failed its check on films. For about 55 bulk oxide glasses at room temperature, it gave a median 0.8 of the measured value, and 0.65 to 1.1 for eight in ten. About a quarter of those were measured as diffusivities, which we multiplied by our own heat capacities. For 19 oxide and nitride films the median was 0.8 too, but that range was 0.5 to 1.6, and it predicted the changes between one laboratory's films no better than assuming none. In–Zn and In–Ga–Zn oxides read 0.45 to 0.75, and no oxide of Hf or Zr could be checked. Other temperatures are nearly unchecked, and the cold values can be much lower still, as Si₃N₄'s was at 100 K.", "numerical_tests": "In tests on three to fourteen oxide cells each, other k-points, a higher cutoff or HSE06 moved the value at 300 K by under 2%. Twice the atoms moved Al₂O₃'s by 2%, and SiO₂'s by −1 ± 8%. VASP's force constants, with our own sum, agreed within 3% in two cells.", "cautions": ["Some of these results are doubtful; see the notes after them."], "at_300_k_w_per_m_k": 0.897, "its_standard_error_over_the_cells": 0.01, "by_cell_at_300_k_w_per_m_k": {"1": 0.88, "2": 0.912, "3": 0.869, "4": 0.935, "5": 0.862, "6": 0.923}, "thermal_diffusivity_at_300_k_mm2_per_s": 0.38, "by_temperature_w_per_m_k": {"100 K": 0.454, "150 K": 0.63, "200 K": 0.753, "250 K": 0.838, "300 K": 0.897, "400 K": 0.968, "500 K": 1.01, "600 K": 1.03}, "notes_on_the_results": {"cautions": ["In cells 5 and 6, some interpolated modes away from Γ are imaginary, and are left out."]}}, "minimum_thermal_conductivity": {"method": "Cahill and Pohl's formula, for comparison, with the speeds of sound from Voigt's averages of VASP's r²SCAN+rVV10 elastic constants. For those a learned potential proposed how the ions follow a strain.", "known_error": "For about 75 oxides and nitrides, the value at 300 K was a median 1.0 times the measured one, and 0.7 to 1.6 for eight in ten. Such cells' Young's moduli average about a fifth under the measured ones, so the speeds are probably a tenth low.", "longitudinal_and_transverse_speeds_km_per_s": [5.51, 2.84], "at_300_k_w_per_m_k": 0.96, "at_high_temperature_w_per_m_k": 1.1}, "thermodynamics": {"method": "Our harmonic sums over the same r²SCAN+rVV10 modes of our DFT code, at constant volume.", "known_error": "They weren't checked against measurements. They leave out anharmonicity, expansion, the glass transition and the configurational entropy.", "heat_capacity_j_per_g_k": {"100 K": 0.188, "150 K": 0.286, "200 K": 0.361, "250 K": 0.416, "300 K": 0.455, "400 K": 0.503, "500 K": 0.529, "600 K": 0.545}, "vibrational_entropy_at_300_k_j_per_k_and_mole_of_atoms": 20.3, "zero_point_energy_mev_per_atom": 64.7}, "vibrations": {"method": "Our sums over the same harmonic r²SCAN+rVV10 modes and Allen–Feldman diffusivities of our DFT code, with the cells pooled. A participation ratio is 1 where all atoms share a mode's energy equally.", "known_error": "They weren't checked against measurements. In four cells of various glasses, VASP's wavenumbers agreed within about 5 cm⁻¹ (root mean square). So small a cell describes the lowest band poorly, and overstates a localised mode's participation ratio.", "columns": ["per cent of the modes", "their mean diffusivity in mm²/s", "per cent of the conductivity at 300 K", "their mean participation ratio at Γ", "per cent of the infrared intensity at Γ, by the Born charges of every cell"], "by_wavenumber_per_cm": {"0 to 50": [1.4, 1.111, 5.4, 0.17, 0.2], "50 to 100": [7.0, 0.557, 13.1, 0.24, 1.0], "100 to 150": [10.0, 0.476, 15.6, 0.3, 1.9], "150 to 200": [9.4, 0.435, 13.1, 0.37, 3.6], "200 to 250": [9.1, 0.377, 10.5, 0.41, 7.5], "250 to 300": [9.0, 0.329, 8.7, 0.43, 10.4], "300 to 350": [8.0, 0.315, 7.0, 0.41, 15.9], "350 to 400": [7.4, 0.313, 6.1, 0.39, 14.1], "400 to 450": [7.8, 0.305, 5.7, 0.36, 13.1], "450 to 500": [7.4, 0.289, 4.8, 0.34, 12.8], "500 to 550": [6.5, 0.269, 3.6, 0.31, 7.9], "550 to 600": [5.3, 0.258, 2.6, 0.28, 5.5], "600 to 650": [2.6, 0.194, 0.9, 0.25, 2.2], "650 to 700": [3.3, 0.259, 1.3, 0.26, 1.4], "700 to 750": [3.3, 0.251, 1.1, 0.21, 1.4], "750 to 800": [1.9, 0.152, 0.4, 0.11, 0.9], "800 to 850": [0.4, 0.069, 0.0, 0.06, 0.2], "850 to 900": [0.1, 0.032, 0.0, 0.02, 0.1]}}, "dielectric_response": {"method": "Perturbation theory in r²SCAN+rVV10 by our DFT code, on a shifted 2×2×2 mesh, with the ions' part from the harmonic modes at Γ. One soft mode can dominate that part in a cell, so these are medians over every cell.", "known_error": "These weren't themselves checked against measurements. In 356 oxide cells both constants were a median 2% above those of a method in VASP, whose static constant erred by about 25% against measured oxides. That one was 1.6 to 1.8 times too high for five of nine films with much La or Zr, and only 0.4 to 0.6 of the four highest measured constants, those of Nb₂O₅, SrTa₂O₆, LaLuO₃ and a bismuth borate.", "electronic_dielectric_constant": 4.29, "static_dielectric_constant": 21.4, "mean_born_charges_e": {"O": -2.5, "Sr": 2.63, "Zr": 4.97}}, "notes_on_the_results": {"remarks": ["1 of the 6 melts showed Bragg peaks at first, and ended amorphous only when cooled again, faster."]}, "run_times": ["r²SCAN+rVV10 relaxation, perturbation theory with a field and Allen–Feldman sums in our DFT code, 6 runs (99 to 101 atoms): 580 to 727 s each on 16 vCPUs (AMD EPYC)."]}